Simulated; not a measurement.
{"formula": "Na4Y3NpTe8", "space_group": "R-3m", "property": "magnetic ground state among collinear orders", "method": {"name": "r²SCAN+rVV10", "program": "dft", "known_error": "On compounds of Ce, Yb and the actinides in our tests, it told rightly whether a magnet has a net moment or is an antiferromagnet in 29 of 41, and gave moments to 30 of 43 that have no magnetic order."}, "notes": ["The moments are spins alone, and a site's is that within a sphere whose radius is about 0.4 of its atom's shortest bond.", "The values with spin–orbit coupling rest on a further run, with no atom moved and the spins started along c. All the others leave it out. A small change in an actinide's spin doesn't show that the coupling matters little.", "A partly filled 5f shell has several states in r²SCAN, and a calculation can end in one that is up to 0.1 eV per atom above the lowest, with another gap and another ranking of the magnetic orders.", "The moments on neptunium are the spins alone, without the orbital moment, which opposes the spin and is usually as large or larger. The real moments on neptunium, and their order, may be quite different, or they may vanish.", "The ground state's band edges weren't searched for again with spin–orbit coupling, so its gap with that may be too wide. The ground state's two gaps alone don't show whether spin–orbit coupling has inverted the bands.", "With moments on an open 5f shell, the gap in r²SCAN+rVV10 was typically one to two thirds of HSE06's in our tests, both without spin–orbit coupling, which may narrow them.", "With spin–orbit coupling a gap in r²SCAN+rVV10 is usually too narrow, unless the bands are inverted, so it needn't be nearer the real one than the gap without."], "caution": "Some of these results are doubtful; see the notes after them.", "structure": {"cell": {"a": 8.857, "c": 22.271}, "sites": [["Na", "3a", 0, 0, 0], ["Na", "9e", 0.5, 0, 0], ["Y", "9d", 0.5, 0, 0.5], ["Np", "3b", 0, 0, 0.5], ["Te", "6c", 0, 0, 0.2451], ["Te", "18h", 0.1638, 0.8362, 0.0874]], "relaxed_in": "r²SCAN+rVV10", "starting_structure": "a calculated one from the Alexandria database"}, "values": {"magnetic_order": "antiferromagnetic", "kind_of_order_is_decided_in_this_method": false, "net_moment_μB_per_formula_unit": 0.0, "site_moments_μB": {"Np": [3.83, -3.83]}, "with_spin_orbit": {"sizes_of_spin_moments_μB": {"Np": 3.68}}, "without_it_on_the_same_k_points": {"sizes_of_spin_moments_μB": {"Np": 3.83}}, "list_of_orders_from_another_structure_or_filling": [{"order": "the ground state's order (spins opposed in 2/3 of the Np–Np pairs at 8.85 Å and 2/3 at 9.01 Å)", "energy_meV_per_magnetic_atom": -492}, {"order": "spins opposed in 2/3 of the Np–Np pairs at 8.85 Å and 1/3 at 9.01 Å", "energy_meV_per_magnetic_atom": -285}, {"order": "parallel spins", "energy_meV_per_magnetic_atom": 0}, {"order": "spins opposed in none of the Np–Np pairs at 8.85 Å and all at 9.01 Å", "energy_meV_per_magnetic_atom": 0.4}]}, "ground_state": {"method": "r²SCAN+rVV10", "program": "dft", "energy_above_hull_meV_per_atom": 1}, "notes_on_the_results": {"notes": ["By their coarse meshes of k-points, the list's energies can be several meV off.", "The magnetic order is undecided, since the states that were compared may fill their orbitals differently. The values are for the one that ends lowest. Spins are opposed in 2/3 of the Np–Np pairs at 8.86 Å and in 2/3 at 9.01 Å. The spins form alternating (012) layers, 6.3 Å apart. With its spins parallel, the net moment is 4.00 μB per formula unit, which counts the spin outside the spheres too.", "This is the lowest state found from six collinear starts. The list's distances and energies, per Np, are from rougher runs with fewer k-points, on the structure to which parallel spins first relaxed. With the full k-points, this state lies 27 meV per Np below parallel spins. In the list, the states at 0 and +0.4 are metals.", "The starting structure's symmetry leaves electrons in a partly filled degenerate level, which this order's lower symmetry splits. Parallel spins weren't found with it split alike, so the difference between the two isn't a coupling of spins alone.", "Spin–orbit coupling, which the search of orders leaves out, splits an f shell's levels by itself, so the real crystal may gain nothing by distorting.", "The list is from before parallel spins gained 468 meV per Np, so its differences hold much of that gain, and aren't couplings of the spins."]}}